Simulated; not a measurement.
{"title": "First ligand exchange, on amorphous InGaZnO₄ with 6.9 OH per nm²: W(NtBu)₂(NMe₂)₂ binds at O–H and loses NMe₂ as HNMe₂", "sort": "first ligand exchange", "process": "Steps of this sort occur in a precursor's half-cycle of atomic layer deposition. These molecules and this surface are one of many combinations that were calculated for comparison, and need not be a working process.", "equation": "O–H* + W(NtBu)₂(NMe₂)₂ → O–W(NtBu)₂(NMe₂)* + HNMe₂", "notation": "A star marks what is bound to the surface. NtBu is tert-butylimido and NMe₂ is dimethylamido.", "surface": "amorphous InGaZnO₄ with 6.9 OH per nm²", "molecules": ["W(NtBu)₂(NMe₂)₂, bis(tert-butylimido)bis(dimethylamido)tungsten (BTBMW)", "HNMe₂, dimethylamine"], "series": [{"series": "on several surfaces: W(NtBu)₂(NMe₂)₂ binds at X–H and loses NMe₂ as HNMe₂", "what_changes": "the surface", "here": "amorphous InGaZnO₄ with 6.9 OH per nm²"}, {"series": "on amorphous InGaZnO₄ with 6.9 OH per nm²: W(NtBu)₂(NMe₂)₂ loses one NMe₂ after another, the first as it arrives from the gas", "what_changes": "the number of ligands already lost", "here": 0}], "method": {"slab": "The slab was cut from a glass that the learned potential PET-MAD-S 1.6 quenched from the melt, and that r²SCAN+rVV10 relaxed to zero stress. Its lower part is held, and carries three split water molecules. That potential placed the water, and annealed the slab, and r²SCAN+rVV10 then chose among several forms. This is one patch of 1.2 nm² of one glass, whose sites differ from each other and from other patches'. For this record DFT relaxed all but the 49 held atoms of the slab's 105 (Ga₁₂In₁₂Zn₁₂H₁₄O₅₅), in a periodic cell of 10.83 by 10.76 Å at 88° (1.16 nm²) that is 32.5 Å high. Any DFT that went into making the slab beforehand, as for its lattice constants, was done in our DFT code, another plane-wave PAW code.", "dft": "Plane-wave PAW DFT in VASP 6.6.1, with a cutoff of 500 eV, the Γ point alone, Gaussian smearing of 0.01 eV and a dipole correction. Each gas is one molecule in a box, at the same cutoff. The PAW datasets are VASP's C_GW_new, Ga_d, H_GW, In_d, N_GW_new, O_GW_new, W_sv_GW and Zn_GW, whose projectors are applied in real space on slabs. Structures were converged on r²SCAN+rVV10's own forces, to 0.03 eV/Å unless a doubt says otherwise, by our optimiser, in which a learned potential only chooses the next point. Each energy is then a single point from a fresh start, with its total moment held at a whole number. Where a closed shell on a slab had orbitals that polarise easily, or a narrow gap, a start with opposed moments was tried too, and a triplet if that won, if the gap was narrow or, in r²SCAN+rVV10, if one atom had filled and empty levels close together. A molecule with a small gap was tried at other total moments. Other methods began from r²SCAN+rVV10's moments, and on a slab kept an open shell's total. The lowest state is given, and that search can miss a lower one. The values in HSE06-D3(BJ), rev-vdW-DF2 and RPBE are such single points on r²SCAN+rVV10's structures, and not those methods' own minima or saddles. RPBE has no dispersion term, so can put a state that dispersion binds, as it does a large adsorbed molecule, far too high. Short launches in RPBE start each run, seed its spins, and print the charges of r²SCAN+rVV10's orbitals, which they then hold still. Their energies and forces, of which VASP can warn, aren't used.", "search": "Paths were searched with the potential PET-MAD (PET-MAD-S 1.6, learned from r²SCAN without spin), with D3(BJ) added. From 32 choices of reacting atoms it relaxed 202 poses with the bonds half made, tried to climb from 32 of them to saddles, and drove the bonds from 20 other starts, and found 23 paths, repeats included. The choices were of these sorts: at an OH bonded to one Ga, with that group's own hydrogen; at an OH bonded to two Zn, with that group's own hydrogen; at an OH bonded to one Ga and one In, with that group's own hydrogen; at an OH bonded to one Ga, with the proton of a neighbour, an OH bonded to one Ga; at an OH bonded to two Zn, with the proton of a neighbour, an OH bonded to one In and one Zn; at an OH bonded to one Ga, with the proton of a neighbour, an OH bonded to two Zn; at an OH bonded to one Ga and one In, with the proton of a neighbour, an OH bonded to one Ga and one In; at an OH bonded to one Ga and one In, with that group's own hydrogen, from a start that also touches an OH bonded to two Zn; and 3 more. A second learned potential made 192 further searches for saddles and relaxed 200 poses of the adsorbed gas. The path that is given began as the second potential's proposal. 8 of the lowest paths were then tried in DFT. The record gives one that runs downhill from the gas if there is one, and otherwise the lowest, preferring those without side reactions. Each saddle has a negative curvature in DFT, and was followed down on both sides. A lower path, or another reaction altogether, may exist. Any barrier between the gas and the path's start wasn't searched for in DFT.", "zero_point_terms": "They are harmonic, from the vibrations of 15 atoms at and around the reacting bonds, with all the others held. Each is for r²SCAN+rVV10's own states, and needn't suit a method whose value is between others. None is given for a value whose free molecule isn't wholly among those atoms. DFT's are from central differences of 0.03 Å, which soften the turning of an X–H, so that a free H₂'s or HF's reads up to about 200i cm⁻¹. "}, "known_errors": ["This sort of step missed our check against measurements. Against 4 measured apparent activation energies, of silanes with silica's OH and of water with Al–CH₃, with zero-point terms added, r²SCAN+rVV10 was off by 0.27 eV on average (31% of their mean size), and too low in 2. On the same structures the error was 0.26 eV (30%) in HSE06-D3(BJ), 0.28 eV (33%) in rev-vdW-DF2, 0.48 eV (56%) in RPBE. Of 5 differences over 0.3 eV between those cases, r²SCAN+rVV10 had the right sign in 3, and was off by 0.45 eV (55%) on average. One reference was measured in supercritical CO₂, and one is our slope through two measured rates. No barrier of a metal precursor, or on a nitride, was checked. As a rough test of energies, one molecule's ligand exchanges in r²SCAN+rVV10 released this share of a whole cycle's measured heat, which includes the film's condensation: 72% for Al₂O₃. These checks, and any counts of repeated searches, are from calculations in our DFT code, another code. On our DFT code's structures for 81 cases, VASP's barriers and energies differed from that code's by a mean 0.016 eV in r²SCAN+rVV10 (1.4% of their mean size), by 0.009 eV or less in HSE06-D3(BJ) and RPBE (under 1%), and by 0.031 eV in rev-vdW-DF2 (3%). In the 38 quickest of 64 cases that were repeated whole, r²SCAN+rVV10's values differed by a median 0.013 eV (1%). But three of those searches ended with another path or site, and had values up to fourfold, or 1.5 eV, apart.", "In 97 random steps of this kind, searched with one potential, a second search with twice the tries found a path more than 0.1 eV lower, or one with no barrier, in 16, where barriers averaged 0.9 eV. Three slower ones hadn't ended, and neither search can find a mechanism that wasn't among its routes.", "In our DFT code, a finer k-mesh moved barriers and reaction energies by under 0.01 eV on average (under 1%), and by 0.17 eV at most.", "Energies are electronic ones, extrapolated to no smearing, with no zero-point, thermal or entropy terms and no spin–orbit coupling. They hold for this slab and coverage, and the slab's size wasn't varied for this case."], "doubts": ["Some of these results are doubtful; see the notes after them."], "reacting_bonds": {"site_and_mechanism": "at an OH bonded to two Zn, with the proton of a neighbour, an OH bonded to one In and one Zn", "bonds_to_form": ["H101–N145", "W106–O94"], "bonds_to_break": ["O100–H101"], "pairs_that_the_search_drew_together": ["H95–O100"], "bonds_free_to_break_or_stay": ["W106–N145", "O94–H95"]}, "outcome": "One saddle was found on the path. The path's largest rise is from the path's end to the products apart.", "values": [{"quantity": "barrier", "definition": "The energy of the saddle less that of the adsorbed complex. The path itself starts 0.04 eV above the latter, and no barrier between those two was calculated. In HSE06-D3(BJ), rev-vdW-DF2 and RPBE, another of the path's saddles or minima gives a larger value, which is the one given.", "eV": {"r²SCAN+rVV10": 0.27, "HSE06-D3(BJ)": 0.28, "rev-vdW-DF2": 0.22, "RPBE": 0.38}, "agreement": "The slab's 3 methods with dispersion span 0.06 eV, or 22% of r²SCAN+rVV10's value.", "zero_point_term_to_add_eV": {"r²SCAN+rVV10": -0.06}}, {"quantity": "saddle's energy from the gas", "definition": "The energy of the saddle less that of the reactants apart. It's negative where the saddle lies below the gas's level.", "eV": {"r²SCAN+rVV10": -1.24, "HSE06-D3(BJ)": -1.31, "rev-vdW-DF2": -1.05, "RPBE": 1.02}, "agreement": "The slab's 3 methods with dispersion agree on the sign, and span 0.26 eV, or 21% of r²SCAN+rVV10's value. RPBE, without dispersion, has the opposite sign to r²SCAN+rVV10."}, {"quantity": "reverse barrier", "definition": "The energy of the saddle less that of the path's end.", "eV": {"r²SCAN+rVV10": 0.65, "HSE06-D3(BJ)": 0.69, "rev-vdW-DF2": 0.61, "RPBE": 0.71}, "agreement": "The slab's 3 methods with dispersion span 0.08 eV, or 12% of r²SCAN+rVV10's value.", "zero_point_term_to_add_eV": {"r²SCAN+rVV10": -0.17}}, {"quantity": "largest rise", "definition": "Each method's own largest rise from one state to a later one, between the reactants and the products, among the states that it calculated. In r²SCAN+rVV10 it's from the path's end to the products apart.", "eV": {"r²SCAN+rVV10": 0.54, "HSE06-D3(BJ)": 0.51, "rev-vdW-DF2": 0.59, "RPBE": 1.71}, "agreement": "The slab's 3 methods with dispersion span 0.08 eV, or 15% of r²SCAN+rVV10's value."}, {"quantity": "adsorption energy", "definition": "The energy of the adsorbed complex less that of the reactants apart. It's negative where the gas binds, before it reacts. Only places near the reacting sites were searched.", "eV": {"r²SCAN+rVV10": -1.51, "HSE06-D3(BJ)": -1.48, "rev-vdW-DF2": -1.13, "RPBE": 1.71}, "agreement": "The slab's 3 methods with dispersion agree on the sign, and span 0.38 eV, or 25% of r²SCAN+rVV10's value. RPBE, without dispersion, has the opposite sign to r²SCAN+rVV10."}, {"quantity": "reaction energy", "definition": "The energy of the products apart less that of the reactants apart. It's negative where the step releases energy. The surface after was relaxed from this path's end, and may not be in its lowest form.", "eV": {"r²SCAN+rVV10": -1.35, "HSE06-D3(BJ)": -1.49, "rev-vdW-DF2": -1.06, "RPBE": 0.2}, "agreement": "The slab's 3 methods with dispersion agree on the sign, and span 0.43 eV, or 32% of r²SCAN+rVV10's value. RPBE, without dispersion, has the opposite sign to r²SCAN+rVV10."}, {"quantity": "reaction energy to the lowest product found", "definition": "The same equation's energy, to the lowest product of a separate search over sites and conformers, which a learned potential proposed and DFT relaxed. No path to that product was calculated. This case's series take this value. Its route or site, before it relaxed: at an OH bonded to one Ga, with the proton of a neighbour, an OH bonded to one Ga. In it O66 is bonded to H102, Ga81 and W106; O97 is bonded to Ga83 and W106; W106 is bonded to N125, O97, N111, N145 and O66. It's the lower of the two in r²SCAN+rVV10, but in RPBE the product of the plain reaction energy lies lower.", "eV": {"r²SCAN+rVV10": -1.71, "HSE06-D3(BJ)": -1.63, "rev-vdW-DF2": -1.35, "RPBE": 0.37}, "agreement": "The slab's 3 methods with dispersion agree on the sign, and span 0.36 eV, or 21% of r²SCAN+rVV10's value. RPBE, without dispersion, has the opposite sign to r²SCAN+rVV10."}, {"quantity": "reaction energy before anything leaves", "definition": "The energy of the path's end less that of the reactants apart.", "eV": {"r²SCAN+rVV10": -1.9, "HSE06-D3(BJ)": -2.0, "rev-vdW-DF2": -1.66, "RPBE": 0.31}, "agreement": "The slab's 3 methods with dispersion agree on the sign, and span 0.34 eV, or 18% of r²SCAN+rVV10's value. RPBE, without dispersion, has the opposite sign to r²SCAN+rVV10."}, {"quantity": "desorption energy of what leaves", "definition": "The energy of the products apart less that of the path's end. It includes the surface's relaxation afterwards, and no barrier to it was searched for.", "eV": {"r²SCAN+rVV10": 0.54, "HSE06-D3(BJ)": 0.51, "rev-vdW-DF2": 0.59, "RPBE": -0.11}, "agreement": "The slab's 3 methods with dispersion agree on the sign, and span 0.08 eV, or 15% of r²SCAN+rVV10's value. RPBE, without dispersion, has the opposite sign to r²SCAN+rVV10."}], "rate_constants": {"about": "log₁₀ of rates in s⁻¹ over one saddle at one site, by harmonic transition-state theory. Each takes its method's energies, and r²SCAN+rVV10's quantum vibrations of the atoms that the zero-point terms cover, with those under 50 cm⁻¹ raised to that. The spread is that of the methods with dispersion. It isn't the whole error, since tunnelling, other paths, anharmonic motion and the other atoms' entropy are left out. None is given where a barrier is too low for the theory, or from a molecule that the method binds by under 3kT. They haven't been checked against measurements, and aren't rates of growth or etching.", "tables": [{"of": "From the adsorbed complex over the saddle. The molecule can desorb instead, so this doesn't rank gases by how readily they react. In HSE06-D3(BJ), rev-vdW-DF2 and RPBE another saddle or minimum gives a larger rise, so there the step is probably slower. Another stretch of the step rises by more than this barrier, so the whole step can be slower.", "rates": [{"celsius": 100, "log10_per_second": {"r²SCAN+rVV10": 9.3, "HSE06-D3(BJ)": 10.6, "rev-vdW-DF2": null, "RPBE": null}}, {"celsius": 200, "log10_per_second": {"r²SCAN+rVV10": 9.8, "HSE06-D3(BJ)": 10.9, "rev-vdW-DF2": null, "RPBE": null}}, {"celsius": 300, "log10_per_second": {"r²SCAN+rVV10": 10.1, "HSE06-D3(BJ)": 11.0, "rev-vdW-DF2": null, "RPBE": null}}, {"celsius": 400, "log10_per_second": {"r²SCAN+rVV10": 10.3, "HSE06-D3(BJ)": 11.1, "rev-vdW-DF2": null, "RPBE": null}}]}, {"of": "Backwards from the path's end over the saddle. The molecule can desorb instead, so this doesn't rank gases by how readily they react.", "rates": [{"celsius": 100, "log10_per_second": {"r²SCAN+rVV10": 6.0, "HSE06-D3(BJ)": 5.6, "rev-vdW-DF2": 6.6, "RPBE": null}, "spread_in_decades": 1.0}, {"celsius": 200, "log10_per_second": {"r²SCAN+rVV10": 7.5, "HSE06-D3(BJ)": 7.1, "rev-vdW-DF2": 8.0, "RPBE": null}, "spread_in_decades": 0.9}, {"celsius": 300, "log10_per_second": {"r²SCAN+rVV10": 8.4, "HSE06-D3(BJ)": 8.1, "rev-vdW-DF2": 8.8, "RPBE": null}, "spread_in_decades": 0.7}, {"celsius": 400, "log10_per_second": {"r²SCAN+rVV10": 9.1, "HSE06-D3(BJ)": 8.8, "rev-vdW-DF2": 9.4, "RPBE": null}, "spread_in_decades": 0.6}]}]}, "notes": ["HSE06-D3(BJ)'s exact exchange is on VASP's coarser grid (PRECFOCK = Fast). "], "states": {"about": "All of these are r²SCAN+rVV10's, unless a key names another method. An atom's number is its place in the cell, and a bonded neighbour is any atom within about 1.3 times the sum of the covalent radii, which at a saddle can be a mere contact. Energies count from the surface before the step, with any arriving gas far away. An imaginary wavenumber is from DFT's curvature along a direction that the optimiser's model gave, so its size is roughly a lower limit. Stiff vibrations are the harmonic ones above 1300 cm⁻¹, of the atoms around the reacting bonds alone. A slab's gap and edges are those of the whole thin slab at its k-points, surface states and underside included, so they aren't the material's own. Where a molecule has no bound empty level, its LUMO is a state of its box. The dipole is the whole cell's, and is positive where its positive end is on top. Bader's charges are from VASP's smooth valence density, in basins that critic2 found, and in tests lay up to 0.23 e from those of our DFT code (about 6% of Si's, and 10% of H's). ", "in_order": [{"state": "the surface before the step", "is": "a minimum", "lengths_Å": {"O100–H101": 0.97, "H95–O100": 3.71, "O94–H95": 0.96}, "stiff_vibrations_per_cm": [3690, 3813], "bonded_neighbours_Å": {"O94": "H95 0.96, Zn62 1.96, Zn73 2.00", "H95": "O94 0.96", "O100": "H101 0.97, In63 2.11, Zn75 2.16", "H101": "O100 0.97"}, "bader_charges_e": {"O94": -1.27, "H95": 0.61, "O100": -1.27, "H101": 0.62}, "gap_eV": {"r²SCAN+rVV10": 1.86, "HSE06-D3(BJ)": 3.0}, "band_edges_from_the_vacuum_eV": {"r²SCAN+rVV10": {"highest_filled": -5.86, "lowest_empty": -4.0}, "HSE06-D3(BJ)": {"highest_filled": -6.68, "lowest_empty": -3.68}}, "dipole_e_Å": -0.34}, {"state": "the arriving gas", "is": "a molecule of WC₁₂H₃₀N₄", "lengths_Å": {"W106–N145": 1.97}, "bonded_neighbours_Å": {"W106": "N111 1.77, N125 1.77, N136 1.96, N145 1.97", "N145": "C146 1.45, C144 1.45, W106 1.97"}, "bader_charges_e": {"W106": 2.42, "N145": -1.25}, "homo_lumo_gap_eV": {"r²SCAN+rVV10": 4.01, "HSE06-D3(BJ)": 4.63}}, {"state": "the adsorbed complex", "is": "a minimum off the path, the lowest that was found with the gas whole, which may lie at another site", "energy_eV": -1.51, "lengths_Å": {"W106–N145": 1.98, "W106–O66": 2.35, "N136–H105": 1.64}, "stiff_vibrations_per_cm": [3707, 3807], "bonded_neighbours_Å": {"O66": "H102 0.98, Ga81 1.83, W106 2.35", "H105": "O76 1.04", "W106": "N111 1.76, N125 1.79, N145 1.98, N136 2.09, O66 2.35", "N136": "C135 1.46, C137 1.47, W106 2.09", "N145": "C144 1.45, C146 1.45, W106 1.98"}, "bader_charges_e": {"O66": -1.3, "H105": 0.65, "W106": 2.47, "N136": -1.24, "N145": -1.23, "sum over the atoms from the gas": 0.06}, "gap_eV": {"r²SCAN+rVV10": 1.16, "HSE06-D3(BJ)": 1.98}, "dipole_e_Å": -0.15, "other_bonds_since_the_reactants": "O66–W106 formed"}, {"state": "the path's start", "is": "a minimum", "energy_eV": -1.47, "lengths_Å": {"H101–N145": 2.66, "W106–O94": 2.25, "O100–H101": 0.96, "H95–O100": 1.64, "W106–N145": 1.99, "O94–H95": 1.01}, "stiff_vibrations_per_cm": [2956, 3815], "bonded_neighbours_Å": {"O94": "H95 1.01, Zn73 1.99, Zn62 2.04, W106 2.25", "H95": "O94 1.01", "O100": "H101 0.96, In63 2.07", "H101": "O100 0.96", "W106": "N125 1.76, N111 1.76, N145 1.99, N136 2.19, O94 2.25", "N145": "C144 1.45, C146 1.45, W106 1.99"}, "bader_charges_e": {"O94": -1.32, "H95": 0.67, "O100": -1.31, "H101": 0.63, "W106": 2.47, "N145": -1.25, "sum over the atoms from the gas": 0.08}, "gap_eV": {"r²SCAN+rVV10": 0.81, "HSE06-D3(BJ)": 1.65}, "dipole_e_Å": -0.2, "other_bonds_since_the_reactants": "Zn62–N136 formed, and Zn62–O80 and Zn75–O100 parted"}, {"state": "the saddle", "is": "a saddle", "energy_eV": -1.24, "lengths_Å": {"H101–N145": 1.73, "W106–O94": 2.13, "O100–H101": 1.01, "H95–O100": 1.11, "W106–N145": 2.08, "O94–H95": 1.35}, "angles_deg": {"O100–H101–N145": 146, "W106–N145–H101": 97, "N145–W106–O94": 80, "H95–O94–W106": 102}, "imaginary_wavenumber_per_cm": 222, "stiff_vibrations_per_cm": [1324, 1792, 2884], "bonded_neighbours_Å": {"O94": "Zn73 1.95, Zn62 2.00, W106 2.13", "H95": "O100 1.11", "O100": "H101 1.01, H95 1.11, In63 2.12", "H101": "O100 1.01", "W106": "N125 1.76, N111 1.77, N145 2.08, N136 2.19, O94 2.13", "N145": "C144 1.46, C146 1.46, W106 2.08"}, "bader_charges_e": {"O94": -1.27, "H95": 0.64, "O100": -1.35, "H101": 0.65, "W106": 2.49, "N145": -1.23}, "gap_eV": {"r²SCAN+rVV10": 1.21, "HSE06-D3(BJ)": 2.05}, "dipole_e_Å": -0.18, "other_bonds_since_the_reactants": "Zn62–N136 formed, and Zn62–O80 and Zn75–O100 parted"}, {"state": "the path's end", "is": "a minimum", "energy_eV": -1.9, "lengths_Å": {"H101–N145": 1.02, "W106–O94": 2.01, "O100–H101": 2.2, "H95–O100": 0.98, "W106–N145": 2.27, "O94–H95": 1.82}, "stiff_vibrations_per_cm": [1397, 3404, 3462], "bonded_neighbours_Å": {"O94": "Zn73 1.93, Zn62 1.99, W106 2.01", "H95": "O100 0.98", "O100": "H95 0.98, In63 2.06", "H101": "N145 1.02", "W106": "N125 1.76, N111 1.78, N136 2.15, N145 2.27, O94 2.01", "N145": "H101 1.02, C144 1.47, C146 1.48, W106 2.27"}, "bader_charges_e": {"O94": -1.26, "H95": 0.61, "O100": -1.29, "H101": 0.49, "W106": 2.52, "N145": -1.21}, "gap_eV": {"r²SCAN+rVV10": 1.48, "HSE06-D3(BJ)": 2.37}, "dipole_e_Å": -0.05, "other_bonds_since_the_reactants": "Zn62–N136 formed, and Zn62–O80 and Zn75–O100 parted"}, {"state": "the surface after the step", "is": "a minimum", "lengths_Å": {"W106–O94": 1.89, "H95–O100": 0.97, "O94–H95": 2.79}, "stiff_vibrations_per_cm": [3608], "bonded_neighbours_Å": {"O94": "W106 1.89, Zn62 1.96, Zn73 2.00", "H95": "O100 0.97", "O100": "H95 0.97, In63 2.10, Zn75 2.18", "W106": "N125 1.77, N111 1.78, N136 1.95, O94 1.89"}, "bader_charges_e": {"O94": -1.23, "H95": 0.64, "O100": -1.3, "W106": 2.48}, "gap_eV": {"r²SCAN+rVV10": 1.61, "HSE06-D3(BJ)": 2.5}, "band_edges_from_the_vacuum_eV": {"r²SCAN+rVV10": {"highest_filled": -5.3, "lowest_empty": -3.69}, "HSE06-D3(BJ)": {"highest_filled": -5.86, "lowest_empty": -3.36}}, "dipole_e_Å": -0.13}, {"state": "the leaving gas", "is": "a molecule of C₂H₇N", "lengths_Å": {"H101–N145": 1.01}, "stiff_vibrations_per_cm": [1473, 3490], "bonded_neighbours_Å": {"H101": "N145 1.01", "N145": "H101 1.01, C146 1.45, C144 1.45"}, "bader_charges_e": {"H101": 0.39, "N145": -1.14}, "homo_lumo_gap_eV": {"r²SCAN+rVV10": 5.13, "HSE06-D3(BJ)": 5.61}}]}, "structures": {"about": "Positions in Å of the reacting groups and the atoms that hold them, with the vacuum along +z. The slab is periodic in its plane, so two bonded atoms may be printed a cell apart. The minima and saddles are r²SCAN+rVV10's.", "the path's start": "Zn62 9.02 11.54 16.41; In63 12.68 13.43 16.14; Zn73 10.19 8.64 16.39; O94 10.29 10.32 17.44; H95 11.18 10.80 17.39; O100 12.42 11.87 17.46; H101 12.70 11.95 18.38; W106 9.65 10.78 19.55; C107 9.84 11.86 23.33; C108 9.39 12.67 22.10; C109 10.24 13.95 21.99; C110 7.92 13.07 22.26; N111 9.55 11.87 20.93; H112 10.88 11.54 23.21; H113 9.21 10.98 23.44; H114 9.76 12.47 24.23; H115 9.95 14.53 21.11; H116 10.11 14.58 22.87; H117 11.30 13.70 21.90; H118 7.29 12.18 22.30; H119 7.59 13.69 21.43; H120 7.78 13.64 23.19; C121 6.48 8.25 19.86; C122 7.86 8.40 20.52; C123 7.69 8.85 21.97; C124 8.63 7.07 20.49; N125 8.61 9.37 19.77; H126 5.88 9.14 20.01; H127 6.59 8.13 18.78; H128 5.94 7.39 20.27; H129 8.66 8.96 22.45; H130 7.18 9.82 22.01; H131 7.10 8.13 22.54; H132 8.79 6.73 19.47; H133 8.08 6.29 21.03; H134 9.61 7.20 20.96; C135 7.02 12.03 18.54; N136 8.47 12.11 18.27; C137 8.88 13.51 18.40; H138 6.47 12.66 17.83; H139 6.69 11.00 18.47; H140 6.79 12.39 19.56; H141 8.33 14.16 17.71; H142 9.95 13.62 18.20; H143 8.67 13.89 19.41; C144 12.50 10.76 20.72; N145 11.50 10.13 19.89; C146 12.02 8.89 19.33; H147 12.14 11.72 21.10; H148 13.44 10.94 20.17; H149 12.77 10.12 21.58; H150 11.22 8.29 18.88; H151 12.49 8.29 20.12; H152 12.78 9.08 18.55", "the saddle": "Zn62 9.05 11.49 16.37; In63 12.66 13.44 16.11; Zn73 10.19 8.71 16.46; O94 10.39 10.42 17.39; H95 11.50 11.17 17.25; O100 12.40 11.80 17.44; H101 12.43 11.56 18.43; W106 9.84 10.82 19.41; C107 10.05 12.08 23.21; C108 9.55 12.78 21.93; C109 10.35 14.08 21.71; C110 8.06 13.13 22.11; N111 9.71 11.90 20.81; H112 11.10 11.83 23.13; H113 9.48 11.17 23.38; H114 9.91 12.74 24.07; H115 10.00 14.60 20.81; H116 10.22 14.76 22.56; H117 11.41 13.86 21.60; H118 7.47 12.21 22.22; H119 7.68 13.68 21.25; H120 7.93 13.74 23.01; C121 6.81 8.32 20.03; C122 8.24 8.41 20.59; C123 8.20 8.90 22.03; C124 8.93 7.04 20.53; N125 8.98 9.33 19.76; H126 6.27 9.25 20.22; H127 6.84 8.18 18.94; H128 6.27 7.50 20.50; H129 9.21 8.95 22.44; H130 7.76 9.90 22.08; H131 7.60 8.23 22.65; H132 8.99 6.68 19.50; H133 8.37 6.31 21.12; H134 9.94 7.12 20.92; C135 7.05 11.84 18.58; N136 8.46 12.06 18.24; C137 8.74 13.49 18.34; H138 6.41 12.44 17.91; H139 6.79 10.79 18.47; H140 6.83 12.15 19.61; H141 8.11 14.06 17.65; H142 9.79 13.70 18.11; H143 8.53 13.88 19.34; C144 12.56 10.89 20.90; N145 11.87 10.49 19.67; C146 12.45 9.22 19.22; H147 12.25 11.89 21.19; H148 13.64 10.88 20.74; H149 12.34 10.20 21.73; H150 11.98 8.88 18.29; H151 12.31 8.44 19.97; H152 13.53 9.33 19.03", "the path's end": "Zn62 9.08 11.44 16.37; In63 12.72 13.47 16.19; Zn73 10.20 8.62 16.33; O94 10.37 10.26 17.32; H95 11.68 11.52 17.23; O100 12.23 12.17 17.72; H101 12.44 10.06 18.33; W106 10.12 10.84 19.23; C107 11.80 12.57 22.49; C108 10.83 13.08 21.41; C109 11.49 14.23 20.64; C110 9.55 13.57 22.11; N111 10.49 12.01 20.51; H112 12.78 12.34 22.07; H113 11.40 11.67 22.97; H114 11.93 13.34 23.26; H115 10.76 14.71 19.99; H116 11.87 14.99 21.34; H117 12.32 13.86 20.04; H118 9.11 12.77 22.71; H119 8.81 13.90 21.38; H120 9.79 14.41 22.77; C121 7.05 9.13 21.03; C122 8.56 8.86 21.06; C123 9.16 9.36 22.37; C124 8.79 7.35 20.90; N125 9.16 9.53 19.93; H126 6.85 10.20 21.16; H127 6.62 8.81 20.08; H128 6.56 8.58 21.84; H129 10.23 9.17 22.40; H130 9.01 10.44 22.46; H131 8.69 8.86 23.22; H132 8.38 6.98 19.96; H133 8.31 6.81 21.73; H134 9.86 7.12 20.92; C135 7.22 11.78 18.68; N136 8.60 12.05 18.29; C137 8.82 13.50 18.34; H138 6.53 12.30 18.00; H139 7.02 10.71 18.65; H140 7.01 12.14 19.70; H141 8.10 14.02 17.69; H142 9.83 13.74 18.03; H143 8.65 13.89 19.35; C144 13.16 10.36 20.19; N145 12.14 9.81 19.28; C146 12.11 8.33 19.37; H147 13.25 11.43 20.00; H148 14.12 9.87 20.02; H149 12.84 10.19 21.22; H150 11.37 7.91 18.69; H151 11.86 8.06 20.39; H152 13.10 7.92 19.12"}, "notes_on_the_results": {"doubts": ["In the saddle the molecule comes within 2.8 Å of its periodic image, so the values are those of a crowded layer."]}, "run_times": ["search for the step's paths with the learned potential PET-MAD and D3(BJ) (152 atoms): 11,417 s on 16 vCPUs (AMD EPYC).", "first guesses at the step's saddles with the learned potential PET-MAD and D3(BJ) (152 atoms): 1,010 s on 16 vCPUs (AMD EPYC).", "searches for saddles and their ends with a learned potential, and not DFT, 3 runs (152 atoms): 43 to 354 s each on one shared H100.", "turning groups about their bonds, with no energies: 4 s on 4 vCPUs (AMD EPYC).", "relaxations with a learned potential, and not DFT, 2 runs (142 to 152 atoms): 62 to 64 s each on one shared H100.", "checks of the proposed structures with the learned potential PET-MAD and D3(BJ), 2 runs (152 atoms): 98 to 978 s each on 8 vCPUs (AMD EPYC).", "r²SCAN+rVV10 relaxation in VASP, with the learned potential PET-MAD choosing the steps, 11 runs (105 to 152 atoms): 1,666 to 5,997 s each on 32 vCPUs (AMD EPYC, Intel Xeon).", "r²SCAN+rVV10 single point in VASP, after a rough start in RPBE, 14 runs (105 to 152 atoms): 1,213 to 3,458 s each on 32 vCPUs (AMD EPYC, Intel Xeon).", "r²SCAN+rVV10 relaxation of a molecule in VASP, with the learned potential PET-MAD choosing the steps, 5 runs (10 to 47 atoms): 109 to 4,562 s each on 8 vCPUs (AMD EPYC).", "r²SCAN+rVV10 single point of a molecule in VASP, after a rough start in RPBE, 3 runs (10 to 47 atoms): 119 to 547 s each on 8 vCPUs (AMD EPYC).", "r²SCAN+rVV10 search for saddles and their ends in VASP, with the learned potential PET-MAD choosing the steps (152 atoms): 78,438 s on 32 vCPUs (Intel Xeon).", "search for the lowest product with the learned potential PET-MAD and D3(BJ) (152 atoms): 933 s on 16 vCPUs (AMD EPYC).", "relaxations with the learned potential PET-MAD and D3(BJ) (142 atoms): 143 s on 16 vCPUs (Intel Xeon).", "a single point in VASP, with no result as it ran out of memory: 957 s on 16 vCPUs (AMD EPYC).", "rev-vdW-DF2 single point in VASP, after a rough start in RPBE (142 atoms): 2,262 s on 32 vCPUs (AMD EPYC).", "RPBE single point in VASP, after a rough start in RPBE, 7 runs (105 to 152 atoms): 518 to 1,495 s each on 16 vCPUs (AMD EPYC).", "HSE06-D3(BJ) single point in VASP, after a rough start in RPBE, 7 runs (105 to 152 atoms): 1,126 to 11,597 s each on 32 vCPUs (AMD EPYC).", "rev-vdW-DF2 single point of a molecule in VASP, after a rough start in RPBE, 2 runs (10 to 47 atoms): 49 to 1,893 s each on 8 vCPUs (AMD EPYC).", "RPBE single point of a molecule in VASP, after a rough start in RPBE, 2 runs (10 to 47 atoms): 40 to 875 s each on 8 vCPUs (AMD EPYC).", "HSE06-D3(BJ) single point of a molecule in VASP, after a rough start in RPBE, 2 runs (10 to 47 atoms): 54 to 369 s each on 8 vCPUs (AMD EPYC, Intel Xeon).", "rev-vdW-DF2 single point in VASP, after a rough start in RPBE, 6 runs (105 to 152 atoms): 840 to 2,981 s each on 16 vCPUs (AMD EPYC).", "r²SCAN+rVV10 force constants by finite differences in VASP, 6 runs (105 to 152 atoms): 11,168 to 41,911 s each on 32 vCPUs (AMD EPYC, Intel Xeon).", "r²SCAN+rVV10 force constants by finite differences in VASP, 2 runs (10 to 47 atoms): 903 to 6,145 s each on 8 vCPUs (AMD EPYC, Intel Xeon)."]}